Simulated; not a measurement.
{"formula": "ZrBi", "space_group": "P4/nmm", "property": "Bader charges", "method": {"name": "r²SCAN+rVV10, with Bader's analysis of the density", "program": "our DFT code", "known_error": "In our tests on over 100 crystals, our DFT code's and VASP's mean charges of an element differed by 0.01 e in the median, and by about 0.3 e at most, in perchlorates, where our DFT code's match a calculation with all the electrons."}, "notes": ["A Bader charge is not an oxidation state: in a salt it's usually smaller, and in an alloy it also counts how the atoms share the space.", "Our own script averages the atoms' charges, and gives any maximum of the density on a bond between two like atoms of a non-metal or metalloid to those atoms.", "Electrons between the atoms, as in an electride, count as an atom's unless the density has a maximum there.", "The values leave out spin–orbit coupling."], "structure": {"origin_choice": 2, "cell": {"a": 3.991, "c": 6.373}, "sites": [["Zr", "2c", 0.25, 0.25, 0.1551], ["Bi", "2c", 0.25, 0.25, 0.6798]], "relaxed_in": "r²SCAN+rVV10", "starting_structure": "a calculated one from the Alexandria database"}, "values": {"mean_charges_e": {"Zr": 1.18, "Bi": -1.18}, "mean_basin_volumes_Å3": {"Zr": 18.1, "Bi": 32.7}}, "ground_state": {"method": "r²SCAN+rVV10", "program": "our DFT code", "energy_above_hull_meV_per_atom": 54, "magnetic_order": "none"}, "notes_on_the_results": {"notes": ["The remaining notes are on the crystal's structure and ground state.", "The crystal lies 54 meV per atom above another structure of this formula, a measured one (COD 8100032) in space group Cmcm."]}, "run_times": {"this_property": ["Our DFT code, r²SCAN+rVV10 single point with Bader charges (4 atoms, 2,016 k-points): 33 s on 4 vCPUs (Intel Xeon)."]}}